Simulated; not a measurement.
{"formula": "C9H16BF4FeN5O3", "space_group": "Cc", "property": "Mössbauer parameters", "of": {"nucleus": "57Fe"}, "method": {"name": "r²SCAN+rVV10", "program": "dft", "known_error": "In our tests its isomer shifts missed 37 measured ones by 0.07 mm/s on average, and its splittings were typically a quarter off, but far more in FeSi, FeP and FeSe and where d orbitals are nearly degenerate."}, "notes": ["The parameters are for atoms at rest. Velocities are for the γ ray of 14.41 keV. The splitting has the sign of eQVzz, for the excited level's tabulated quadrupole moment Q of +160 mb (Stone, IAEA, INDC(NDS)-0833, 2021).", "The isomer shift is against α-iron, at room temperature, from the density at the nucleus by a straight line that is fitted to the measured shifts of 37 sites."], "caution": "The crystal's structure or ground state is in some doubt; see the notes after the results.", "values": {"sites": {"Fe": {"isomer_shift_mm_per_s": -0.24, "quadrupole_splitting_mm_per_s": -0.22, "Vzz_1e21_V_per_m2": -1.24, "asymmetry": 0.66, "Vzz_axis": "at 68° to its shortest bond (to N)"}}}, "structure": {"cell": {"a": 8.998, "b": 14.764, "c": 11.233, "beta": 96.04}, "sites": [["Fe", "4a", 0.0009, 0.1986, -0.0003], ["B", "4a", 0.0741, 0.3087, 0.6343], ["C", "4a", 0.0573, 0.4676, 0.3651], ["C", "4a", 0.1347, 0.0059, 0.7356], ["C", "4a", 0.1718, 0.0065, 0.1076], ["C", "4a", 0.2045, 0.4216, 0.3468], ["C", "4a", 0.2331, 0.4147, 0.2159], ["C", "4a", 0.2888, 0.061, 0.5757], ["C", "4a", 0.3413, 0.4378, 0.9192], ["C", "4a", 0.4491, 0.4309, 0.4793], ["C", "4a", 0.4696, 0.4177, 0.9881], ["O", "4a", 0.2825, 0.2175, 0.9178], ["O", "4a", 0.3068, 0.1977, 0.3435], ["O", "4a", 0.4866, 0.2628, 0.7427], ["N", "4a", 0.0347, 0.001, 0.5241], ["N", "4a", 0.1695, 0.2053, 0.953], ["N", "4a", 0.3297, 0.4692, 0.4154], ["N", "4a", 0.3802, 0.2442, 0.4067], ["N", "4a", 0.4899, 0.2833, 0.6444], ["H", "4a", 0.0193, 0.1468, 0.5134], ["H", "4a", 0.0427, 0.4685, 0.8163], ["H", "4a", 0.0498, 0.0423, 0.2578], ["H", "4a", 0.0488, 0.4786, 0.4602], ["H", "4a", 0.0944, 0.0746, 0.7485], ["H", "4a", 0.1389, 0.3813, 0.1644], ["H", "4a", 0.2018, 0.355, 0.3873], ["H", "4a", 0.2143, 0.0746, 0.0965], ["H", "4a", 0.2355, 0.005, 0.2968], ["H", "4a", 0.245, 0.482, 0.1779], ["H", "4a", 0.2564, 0.1305, 0.5945], ["H", "4a", 0.2608, 0.3949, 0.8692], ["H", "4a", 0.3073, 0.0556, 0.4817], ["H", "4a", 0.3336, 0.3753, 0.2059], ["H", "4a", 0.3937, 0.0455, 0.6294], ["H", "4a", 0.4665, 0.0778, 0.832], ["F", "4a", 0.0521, 0.2336, 0.7073], ["F", "4a", 0.0989, 0.2773, 0.5199], ["F", "4a", 0.1996, 0.3574, 0.6832], ["F", "4a", 0.4479, 0.1355, 0.1267]], "relaxed_in": "r²SCAN+rVV10", "starting_structure": "a measured one from the Crystallography Open Database"}, "ground_state": {"method": "r²SCAN+rVV10", "program": "dft", "energy_above_hull_meV_per_atom": 342, "magnetic_order": "none"}, "notes_on_the_results": {"notes": ["By Löwdin's projections, Fe's d orbitals hold 6.67 electrons, and dxy + dx²−y² − (dxz + dyz)/2 − dz² is −0.14, with z along the axis of Vzz. These counts move charge from anions to cations, so they compare only between sites with like neighbours, and to about 0.03 electron. A positive imbalance makes Vzz more positive, but uneven p orbitals, which aren't counted, often outweigh it.", "The remaining notes are on the crystal's structure and ground state.", "Its volume ends 6% smaller than in the measured structure from which it began. The calculation leaves out thermal and zero-point expansion.", "In our tests on crystals of molecules, so narrow a gap in r²SCAN+rVV10 was typically 40 to 50% narrower than HSE06's."]}, "run_times": {"this_property": ["r²SCAN+rVV10 single point with electric field gradients (78 atoms, 63 k-points): 1.7 min on 16 vCPUs (Intel Xeon).", "r²SCAN+rVV10 single point (78 atoms, 63 k-points): 2.7 min on 16 vCPUs (Intel Xeon).", "Together these used 70 vCPU-minutes."]}}